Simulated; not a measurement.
{"formula": "Ba4Cu11Te8S2", "space_group": "Pm", "property": "orbital make-up of the electronic states", "method": {"name": "r²SCAN, with Löwdin's projections of the states", "program": "our DFT code", "known_error": "In our tests on 61 crystals, our DFT code and VASP agreed within 0.05 eV on a centre and 1 point on a share nine times in ten, but another choice of orbitals often changes a share by 10 to 60% of itself, and typically moves a centre by 0.1 eV, or by 0.3 for an early metal's d and 0.7 for a metal's p."}, "notes": ["Our DFT code projects the states on free atoms' orbitals, made orthogonal by Löwdin's method, and our own script averages over energy, so counts and shares are approximate.", "A shell's centre is the mean energy of the middle 80% of its filled states, over all its element's atoms, and its marks are the means around their 10% and 90% points. Its count includes its share of the bonds, so a formally empty shell has one too.", "Energies are from the Fermi level, and states are counted down to −12 eV, or −17 for Ba 5p, Te 5s, Te 5p and S 3p. A shell may have gaps between its marks, so its centre is a mean and needn't be a level. Weight in a distant band can pull a mark far out, and the centre too.", "Densities of states are of both spins, and are converged to about 5%, except beside narrow peaks and in dips. Those at the Fermi level are averaged over about 0.1 eV, so beside a steep edge they take in its tail.", "The rest of the states lies in shells that aren't named, such as most elements' outer s, or in no orbital, as between the atoms. Most metals' empty p shells aren't projected on, so their neighbours' counts and shares take in part of that weight.", "The empty d shell of Ba is projected on for the shares, and not for the counts.", "The d shell of Ba is wide enough to take in part of the neighbours' states, so its weight at the Fermi level can be too high.", "These states are calculated without spin–orbit coupling, which would split Ba 5p and Te 5p."], "structure": {"cell": {"a": 9.596, "b": 4.297, "c": 14.352, "beta": 90.01}, "sites": [["Ba", "1a", 0, 0, 0], ["Ba", "1a", 0.0332, 0, 0.3228], ["Ba", "1a", 0.4936, 0, 0.8213], ["Ba", "1a", 0.5348, 0, 0.5072], ["Cu", "1a", 0.1263, 0, 0.7562], ["Cu", "1a", 0.3904, 0, 0.2581], ["Cu", "1a", 0.641, 0, 0.0706], ["Cu", "1a", 0.8906, 0, 0.5741], ["Cu", "1b", 0.025, 0.5, 0.6048], ["Cu", "1b", 0.2709, 0.5, 0.1788], ["Cu", "1b", 0.2651, 0.5, 0.6756], ["Cu", "1b", 0.4985, 0.5, 0.077], ["Cu", "1b", 0.5331, 0.5, 0.2512], ["Cu", "1b", 0.7613, 0.5, 0.1494], ["Cu", "1b", 0.7679, 0.5, 0.6629], ["Te", "1a", 0.1824, 0, 0.5741], ["Te", "1a", 0.3446, 0, 0.0744], ["Te", "1a", 0.6868, 0, 0.2554], ["Te", "1a", 0.848, 0, 0.7537], ["Te", "1b", 0.2037, 0.5, 0.8531], ["Te", "1b", 0.3193, 0.5, 0.3627], ["Te", "1b", 0.712, 0.5, 0.966], ["Te", "1b", 0.8251, 0.5, 0.4728], ["S", "1b", 0.0161, 0.5, 0.1629], ["S", "1b", 0.5136, 0.5, 0.6626]], "relaxed_in": "r²SCAN", "starting_structure": "a calculated one from the Materials Project"}, "values": {"filled_shells": {"Ba 5p": {"electrons_per_atom": 6.0, "centre_eV": -13.5, "lower_mark_eV": -14.0, "upper_mark_eV": -12.5}, "Cu 3d": {"electrons_per_atom": 9.8, "centre_eV": -2.59, "lower_mark_eV": -3.9, "upper_mark_eV": -1.4}, "Te 5s": {"electrons_per_atom": 1.8, "centre_eV": -11.55, "lower_mark_eV": -12.5, "upper_mark_eV": -7.7}, "Te 5p": {"electrons_per_atom": 4.9, "centre_eV": -3.08, "lower_mark_eV": -5.4, "upper_mark_eV": -0.7}, "S 3p": {"electrons_per_atom": 5.3, "centre_eV": -2.82, "lower_mark_eV": -4.6, "upper_mark_eV": -1.2}}, "states_at_the_fermi_level_per_eV_per_atom": 0.21, "mean_states_per_eV_per_atom_in_ranges_from_the_fermi_level": {"−1.5 to 0 eV": 0.67, "−0.3 to 0 eV": 0.36, "0 to 0.3 eV": 0.12, "0 to 1.5 eV": 0.043}, "shares_at_the_fermi_level_percent": {"Te 5p": 57, "Cu 3d": 32, "S 3p": 3, "Ba 5d": 3, "Te 5s": 1, "the rest": 5}, "states_at_the_fermi_level_per_eV_per_atom_of_its_element": {"Ba 5d": 0.038, "Cu 3d": 0.15, "Te 5s": 0.004, "Te 5p": 0.37, "S 3p": 0.084}}, "ground_state": {"method": "r²SCAN", "program": "our DFT code", "energy_above_hull_meV_per_atom": 0, "magnetic_order": "none"}, "notes_on_the_results": {"notes": ["Within 1.5 eV of the Fermi level the density of states, per eV and atom and averaged over about 0.1 eV, is highest (1.12) at the lower end of that range. Unaveraged, it is under 0.002, as in a gap or a very light band, from about +0.44 to +1.09 eV.", "The remaining notes are on the crystal's structure and ground state.", "The ground state's Fermi level lies about 0.5 eV below a gap of about 0.6 eV, with 1 hole between them for every 25 atoms."]}, "run_times": {"this_property": ["Our DFT code, r²SCAN single point with density of states, 2 runs (25 atoms, 96 k-points, 525-point k-mesh for the density of states): 9.3 to 11 min each on 16 vCPUs (Intel Xeon).", "Of these, the runs added for the analysis of the shells (methods run: r²SCAN) used 2.9 vCPU-hours.", "Of these, the runs added for the analysis of the Fermi level (methods run: r²SCAN) used 2.5 vCPU-hours.", "A calculation may also rest on runs that weren't added for it."]}}